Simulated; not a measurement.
{"title": "Selective deposition: a molecule's loss from a full layer of Si(nBu)(OH)₃ [butyltrihydroxysilane] on bare Mo(110), by H₂ [hydrogen]", "notation": "A star marks what is bound to the surface. Where an atom or a bond is called the face's, it may be the layer's.", "scope": "Only a few sorts of loss were searched, and “the by-product” is whatever leaves the layer. The co-reactant has to react within the layer. Any that splits elsewhere on the metal and diffuses in is left out. No other isomer of what leaves was searched.", "series": [{"series": "Selective deposition: a molecule's loss from a layer of Si(nBu)(OH)₃ [butyltrihydroxysilane] on each surface, by H₂ [hydrogen]", "what_changes": "the surface"}, {"series": "Selective deposition: a molecule's loss from a layer of each inhibitor on bare Mo(110), by H₂ [hydrogen]", "what_changes": "the inhibitor"}, {"series": "Selective deposition: a molecule's loss from a layer of Si(nBu)(OH)₃ [butyltrihydroxysilane] on bare Mo(110), by each co-reactant", "what_changes": "the co-reactant"}], "method": {"slab": "The slab was cut from the bulk crystal, with 4 atomic layers. The lowest 2 are held at the bulk's places. Its pattern was then repeated in a wider cell. It carries a layer of SiC₄H₁₁O₃ from Si(nBu)(OH)₃, held by O–Mo bonds (Si(nBu)(OH)₃ → SiC₄H₁₁O₃* + ½ H₂), with 8 in the cell, or 5.2 per nm². Learned potentials proposed that packing, and it's full by our own criterion. For each sort of loss up to three molecules were tried, from the half that the potential finds better held (or the nearest pairs, for a disulfide), and the easiest is given. A weaker one may go sooner, and the last ones later. For this record DFT relaxed all but the 44 held atoms of the slab's 240 (Mo₈₈Si₈C₃₂H₈₈O₂₄), in a periodic cell of 12.96 by 13.34 Å at 117° (1.54 nm²) that is 32.5 Å high.", "dft": "Plane-wave PAW DFT, with a cutoff of 540 eV (around which the plane waves fade out), a 2×2 mesh of k-points shifted from Γ by 0.5 and 0.5 of a step, Gaussian smearing of 0.2 eV and a dipole correction. Each gas is one molecule in a box, at the same cutoff. Structures were converged on r²SCAN+rVV10's own forces, to 0.03 eV/Å unless a doubt says otherwise, by our optimiser, in which a learned potential only chooses the next point. Each energy is then a single point with a search for lower electronic states, magnetic ones included. The values in optB88-vdW, rev-vdW-DF2 and RPBE are such single points on r²SCAN+rVV10's structures, and not those methods' own minima or saddles. RPBE has no dispersion term, so can put a state that dispersion binds, as it does a large adsorbed molecule, far too high.", "search_for_poses": "The bound state is the lowest unreacted one that the searches for reactions met, so only places near the reacting sites were tried.", "search_for_reactions": "The sorts of reaction were chosen by rule, from the molecule's groups and the face's sites. Each was searched with the potential PET-MAD (PET-MAD-S 1.6, learned from r²SCAN without spin), with D3(BJ) added, from many docked starts at a few sites of each kind, by climbing from half-made bonds and by driving them. DFT followed the likeliest paths of the likeliest sorts, going by their tops and by how firmly their products are held. A product is its own path's unless its outcome says otherwise, and a lower one may lie at another site. A saddle has a negative curvature in DFT, and was followed down on both sides. No barrier was searched for between the gas, the bound state and a path's own start. A lower path, or another reaction altogether, may exist.", "warnings": "The optimiser's points go through the program's interface for dynamics, which can warn of a trajectory's energy whenever the search jumps to an unrelated structure. A real change of electronic state at a given structure shows against its single point, and is then listed as a doubt.", "states": "All of these are r²SCAN+rVV10's, unless a key names another method. An atom's number is its place in the cell, and a bonded neighbour is any atom within about 1.3 times the sum of the covalent radii, which at a saddle can be a mere contact. Energies count from the surface before the step, with any arriving gas far away. An imaginary wavenumber is from DFT's curvature along a direction that the optimiser's model gave, so its size is a lower limit. Where a molecule has no bound empty level, its LUMO is a state of its box. The dipole is the whole cell's, and is positive where its positive end is on top. Lists of vibrations hold the other atoms still, and so can give a smaller imaginary one. Positions are those of the molecule and the atoms that hold it, with the vacuum along +z."}, "known_errors": ["This method's transition states missed our check against measurements: r²SCAN+rVV10 put 18 of 19, mostly of small molecules on silicon and metals, lower against the gas than experiments do, and was off by 0.38 eV on average (76% of their mean size, or 3.7 decades in a rate at 250 °C), and rev-vdW-DF2 by 0.30 eV (59%). A second check judged r²SCAN+rVV10's mean errors by pass marks that we fixed beforehand. Its measurements are mostly of small molecules, and its desorptions mostly of weakly bound ones, near 200 K. The 55 free-energy barriers to desorption from metals were 22% off, mostly too high, which passes, but is no better than guessing one value for all (rev-vdW-DF2 was 30% off, mostly too low, and misses). Without Au and Ag r²SCAN+rVV10's error is 32%, which would miss. The 31 on bare oxides and graphite were 18% off, which passes (rev-vdW-DF2 was 29% off, and misses). The 20 prefactors of desorption were 1.5 decades off, mostly too high, which only just passes, but is no better than guessing one value for all. The 16 free-energy barriers to a first reaction on metals were 26% off, mostly too low, which misses (rev-vdW-DF2 was 26% off, mostly too low, and misses). The 14 free-energy barriers to a layer's decomposition on metals were 51% off, mostly too high, which misses, and is no better than guessing one value for all (rev-vdW-DF2 was 50% off, and misses). The worst was four times too high, in a perfect layer that left its fragments no free site, and 3 more layers gave no value. The 10 chances that a precursor reacts at a collision were 4.2 decades off, too high in 8, which misses, and is no better than guessing one value for all (rev-vdW-DF2 was 4.0 decades off, too high in 8, and misses). About half of those references are our estimates from the dose that saturates a face, whereas the calculation is for its best site. The 12 chances that H₂ or CH₄ reacts at a collision with a metal were 1.6 decades off, too high in 12, which passes (rev-vdW-DF2 was 1.0 decades off, too high in 10, and passes). The 43 full layers' densities were 27% off, which misses. On metals the outcome was right for 42 of 43 molecules that react on heating, and 18 of 27 that leave whole, which misses. Another 5 of its slowest cases hadn't ended. No rate was checked for a precursor of Mo, Ru or Hf, on a native oxide, or for any precursor on a layer.", "Outside the rates, energies are electronic ones, extrapolated to no smearing, with no zero-point, thermal or entropy terms and no spin–orbit coupling. They hold for this slab and coverage, and the slab's size wasn't varied for this case.", "The layer is one small, perfect patch, and its neighbours' rearranging adds noise to every energy. A molecule beside a gap, a step or an earlier loss may go much sooner. One that has made further bonds to the face or to its neighbours, which this layer leaves out, may go much later.", "These are calculated steps on ideal slabs, and no forecast of whether or where a film grows, even where the methods agree. A rule that we built on such steps called 22 of 50 published cases of selective deposition rightly (44%), where always saying “no selectivity” gets 25."], "doubts": ["Some of these results are doubtful; see the notes after them."], "reactions": [{"sort": "the group's replacement by the co-reactant", "equation": "C₄H₁₁O₃Si* + H₂ → Si(nBu)(OH)₃ + H*", "reacting_bonds": {"where_the_path's_search_began": "at a Mo atom bonded to ten Mo and one O, for the third molecule that was tried", "bonds_to_form": ["H242–O103"], "bonds_to_break": ["H241–H242"], "pairs_that_the_search_drew_together": ["H241–Mo77"], "bonds_free_to_break_or_stay": ["O103–Mo77", "O104–Mo72", "O106–Mo76"]}, "outcome": "One saddle was found on the path. The product has a lower form, which a learned potential found and DFT relaxed, and the way to it wasn't calculated. DFT relaxed another start at this site to a minimum with the by-product still adsorbed, and that gives the products on the surface. This path wasn't joined to it.", "doubts": ["Some of these results are doubtful; see the notes after them."], "reference": "Its energies count from another form of the surface, 0.58 eV below the prepared one in r²SCAN+rVV10.", "values": [{"quantity": "energy of the highest saddle, from the reactants apart", "eV": {"optB88-vdW": 1.33, "rev-vdW-DF2": 1.22, "RPBE": 1.47}}, {"quantity": "largest rise to a saddle on the path itself", "definition": "The energy of the saddle less that of the path's start.", "eV": {"r²SCAN+rVV10": 1.63, "optB88-vdW": 1.6, "rev-vdW-DF2": 1.56, "RPBE": 1.53}, "agreement": "The slab's 3 methods with dispersion span 0.07 eV, or 4% of r²SCAN+rVV10's value."}, {"quantity": "reaction energy with all the products on the surface, from the reactants apart", "eV": {"optB88-vdW": 0.69, "rev-vdW-DF2": 0.61, "RPBE": 0.86}}, {"quantity": "reaction energy with the by-product in the gas, from the reactants apart", "eV": {"r²SCAN+rVV10": 3.05, "optB88-vdW": 3.1, "rev-vdW-DF2": 2.73, "RPBE": -0.48}, "agreement": "The slab's 3 methods with dispersion agree on the sign, and span 0.37 eV, or 12% of r²SCAN+rVV10's value. RPBE, without dispersion, has the opposite sign to r²SCAN+rVV10."}, {"quantity": "the same, with the product in its settled form", "eV": {"r²SCAN+rVV10": 2.82, "optB88-vdW": 2.86, "rev-vdW-DF2": 2.49, "RPBE": -0.73}, "agreement": "The slab's 3 methods with dispersion agree on the sign, and span 0.37 eV, or 13% of r²SCAN+rVV10's value. RPBE, without dispersion, has the opposite sign to r²SCAN+rVV10."}, {"quantity": "desorption energy of the by-product, which includes the surface's relaxation afterwards, with no barrier searched for", "eV": {"r²SCAN+rVV10": 2.63, "optB88-vdW": 2.4, "rev-vdW-DF2": 2.12, "RPBE": -1.33}, "agreement": "The slab's 3 methods with dispersion agree on the sign, and span 0.51 eV, or 19% of r²SCAN+rVV10's value. RPBE, without dispersion, has the opposite sign to r²SCAN+rVV10."}], "states": [{"state": "the path's start", "is": "a minimum", "energy_eV": -0.56, "lengths_Å": {"H242–O103": 2.37, "H241–H242": 3.59, "H241–Mo77": 2.78, "O103–Mo77": 2.09, "O104–Mo72": 2.56, "O106–Mo76": 2.29}, "bonded_neighbours_Å": {"Mo72": "H242 1.87, 10 Mo at 2.61 to 3.18", "Mo76": "O106 2.29, 10 Mo at 2.63 to 3.12", "Mo77": "H242 1.85, O103 2.09, 10 Mo at 2.66 to 3.28", "O103": "Si89 1.59, Mo77 2.09", "O104": "H105 1.00, Si89 1.67", "O106": "H107 0.98, Si89 1.68, Mo76 2.29", "H241": "Mo78 1.86, Mo82 1.90, Mo83 1.91", "H242": "Mo77 1.85, Mo73 1.86, Mo72 1.87"}, "bader_charges_e": {"Mo72": 0.28, "Mo76": 0.21, "Mo77": 0.48, "O103": -1.5, "O104": -1.49, "O106": -1.46, "H241": -0.45, "H242": -0.44, "sum over the atoms from the gas": -0.89}, "work_function_eV": 2.58, "dipole_e_Å": 1.91, "other_bonds_since_the_reactants": "Mo72–H242, Mo73–H242, Mo77–H242, Mo78–H241, Mo82–H241 and Mo83–H241 formed"}, {"state": "the saddle", "is": "a saddle", "lengths_Å": {"H242–O103": 1.23, "H241–H242": 2.98, "H241–Mo77": 2.83, "O103–Mo77": 2.2, "O104–Mo72": 2.46, "O106–Mo76": 2.3}, "angles_deg": {"H241–H242–O103": 78, "Mo77–O103–H242": 60}, "imaginary_wavenumber_per_cm": 1312, "bonded_neighbours_Å": {"Mo72": "O104 2.46, 10 Mo at 2.65 to 3.17", "Mo76": "O106 2.30, 10 Mo at 2.64 to 3.12", "Mo77": "H242 1.90, O103 2.20, 10 Mo at 2.62 to 3.19", "O103": "H242 1.23, Si89 1.62, Mo77 2.20", "O104": "H105 1.01, Si89 1.67, Mo72 2.46", "O106": "H107 0.99, Si89 1.67, Mo76 2.30", "H241": "Mo78 1.87, Mo82 1.91, Mo83 1.92", "H242": "O103 1.23, Mo77 1.90"}, "bader_charges_e": {"Mo72": 0.18, "Mo76": 0.19, "Mo77": 0.23, "O103": -1.42, "O104": -1.49, "O106": -1.47, "H241": -0.46, "H242": 0.2}, "work_function_eV": 2.45, "dipole_e_Å": 2.02, "other_bonds_since_the_reactants": "Mo78–H241, Mo82–H241, Mo83–H241 and O182–H183 formed"}, {"state": "the path's end", "is": "a minimum", "energy_eV": 0.73, "lengths_Å": {"H242–O103": 1.0, "H241–H242": 3.24, "H241–Mo77": 2.84, "O103–Mo77": 2.24, "O104–Mo72": 2.61, "O106–Mo76": 2.29}, "bonded_neighbours_Å": {"Mo72": "10 Mo at 2.63 to 3.17", "Mo76": "O106 2.29, 10 Mo at 2.62 to 3.12", "Mo77": "O103 2.24, 10 Mo at 2.64 to 3.14", "O103": "H242 1.00, Si89 1.66, Mo77 2.24", "O104": "H105 1.03, Si89 1.64", "O106": "H107 0.99, Si89 1.65, Mo76 2.29", "H241": "Mo78 1.87, Mo82 1.91, Mo83 1.92", "H242": "O103 1.00"}, "bader_charges_e": {"Mo72": 0.12, "Mo76": 0.17, "Mo77": 0.2, "O103": -1.47, "O104": -1.51, "O106": -1.49, "H241": -0.46, "H242": 0.64}, "work_function_eV": 2.33, "dipole_e_Å": 2.12, "other_bonds_since_the_reactants": "Mo78–H241, Mo82–H241, Mo83–H241 and O182–H183 formed, and H183–O236 parted"}, {"state": "the surface after the step", "is": "a minimum", "lengths_Å": {"H241–Mo77": 2.9}, "bonded_neighbours_Å": {"Mo72": "10 Mo at 2.59 to 3.15", "Mo76": "10 Mo at 2.59 to 3.11", "Mo77": "10 Mo at 2.58 to 3.13", "H241": "Mo78 1.87, Mo82 1.90, Mo83 1.92"}, "bader_charges_e": {"Mo72": 0.02, "Mo76": -0.01, "Mo77": -0.02, "H241": -0.46}, "work_function_eV": 2.6, "dipole_e_Å": 1.9, "other_bonds_since_the_reactants": "Mo78–H241, Mo82–H241, Mo83–H241 and O182–H183 formed, and H183–O236 parted"}, {"state": "the leaving gas", "is": "a molecule of SiC₄H₁₂O₃", "lengths_Å": {"H242–O103": 0.96}, "bonded_neighbours_Å": {"O103": "H242 0.96, Si89 1.64", "O104": "H105 0.96, Si89 1.64", "O106": "H107 0.96, Si89 1.65", "H242": "O103 0.96"}, "bader_charges_e": {"O103": -1.43, "O104": -1.43, "O106": -1.44, "H242": 0.59}, "homo_lumo_gap_eV": {"r²SCAN+rVV10": 6.66}}, {"state": "the settled product", "bonded_neighbours_Å": {"Mo72": "10 Mo at 2.58 to 3.15", "Mo76": "10 Mo at 2.59 to 3.12", "Mo77": "H241 1.88, 10 Mo at 2.58 to 3.13", "H241": "Mo77 1.88, Mo78 1.96, Mo82 1.98"}, "bader_charges_e": {"Mo72": 0.01, "Mo76": -0.01, "Mo77": 0.11, "H241": -0.48}, "work_function_eV": 2.58, "dipole_e_Å": 1.91}, {"state": "the products together on the surface", "bonded_neighbours_Å": {"Mo72": "O104 2.50, 10 Mo at 2.63 to 3.17", "Mo76": "O106 2.31, 10 Mo at 2.63 to 3.11", "Mo77": "O103 2.24, 10 Mo at 2.64 to 3.16", "O103": "H242 1.00, Si89 1.63, Mo77 2.24", "O104": "H105 1.03, Si89 1.65, Mo72 2.50", "O106": "H107 0.98, Si89 1.66, Mo76 2.31", "H241": "Mo78 1.88, Mo82 1.90, Mo83 1.94", "H242": "O103 1.00"}, "bader_charges_e": {"Mo72": 0.14, "Mo76": 0.17, "Mo77": 0.23, "O103": -1.5, "O104": -1.51, "O106": -1.48, "H241": -0.47, "H242": 0.66}, "work_function_eV": 2.22, "dipole_e_Å": 2.21}], "vibrations_at_its_top": {"method": "r²SCAN+rVV10, harmonic, with imaginary wavenumbers written as negative", "moving_atoms": "C4H14MoO6Si", "zero_point_energy_less_the_reactants_eV": 0.06, "wavenumbers_per_cm": [3336, 3087, 3078, 3049, 3037, 3018, 3009, 2995, 2982, 2977, 2873, 1631, 1504, 1494, 1487, 1480, 1468, 1431, 1416, 1394, 1371, 1337, 1325, 1319, 1296, 1222, 1219, 1181, 1167, 1122, 1100, 1066, 1035, 1031, 1027, 970, 953, 938, 893, 879, 865, 851, 822, 798, 742, 725, 702, 678, 640, 564, 490, 468, 429, 404, 392, 382, 376, 346, 325, 308, 285, 271, 265, 262, 242, 216, 206, 188, 185, 164, 156, 152, 138, 131, 104, 68, 64, -1322]}, "positions_Å": {"the surface after the step": "Mo72 1.50 10.81 12.52; Mo76 -0.77 12.93 12.53; Mo77 -1.14 10.28 12.52; Mo78 -1.47 7.50 12.63; Mo82 -3.81 9.76 12.66; Mo83 -4.22 7.00 12.64; H241 -2.99 8.23 13.43"}, "notes_on_the_results": {"doubts": ["The search met a form of the surface 0.58 eV below the one that it began from, and energies count from the lower. A state that doesn't share that form may be too high by about as much.", "At the path's start H241–H242 parted already. No saddle was located for that, and one may lie higher.", "By the adsorbed complex, Mo70–O125 parted too."]}}], "notes_on_the_results": {"doubts": ["The layer is crowded, in that its weakest molecule gains 1.8 eV less than a lone one in r²SCAN+rVV10. Any one molecule's loss can relieve that, so a fast loss may only thin the layer.", "No bound state of the whole molecule was found."]}, "run_times": ["r²SCAN+rVV10 relaxation, with the learned potential PET-MAD choosing the steps, 11 runs (222 to 242 atoms): 398 to 1,588 s each on 16 vCPUs (AMD EPYC, Intel Xeon).", "r²SCAN+rVV10 single point, with a search for lower electronic states, 17 runs (222 to 242 atoms): 1,631 to 5,153 s each on 16 vCPUs (AMD EPYC, Intel Xeon).", "r²SCAN+rVV10 relaxation of a molecule in the DFT code, with the learned potential PET-MAD choosing the steps, 3 runs (2 to 20 atoms): 13 to 72 s each on 8 vCPUs (AMD EPYC, Intel Xeon).", "r²SCAN+rVV10 single point of a molecule in the DFT code, with a search for lower electronic states, 3 runs (2 to 20 atoms): 18 to 98 s each on 8 vCPUs (AMD EPYC, Intel Xeon).", "search for the step's paths with the learned potential PET-MAD and D3(BJ) (242 atoms): 19,355 s on 32 vCPUs (AMD EPYC).", "r²SCAN+rVV10 search for saddles and their ends in the DFT code, with the learned potential PET-MAD choosing the steps, 7 runs (242 atoms): 4,603 to 24,134 s each on 16 vCPUs (AMD EPYC, Intel Xeon).", "anneals by molecular dynamics, and relaxations with a learned potential, and not DFT, 2 runs (222 atoms): 24 to 55 s each on one shared H100.", "rev-vdW-DF2 single point, with a search for lower electronic states, 5 runs (222 to 242 atoms): 760 to 2,301 s each on 16 vCPUs (AMD EPYC, Intel Xeon).", "optB88-vdW single point, with a search for lower electronic states, 5 runs (222 to 242 atoms): 1,060 to 2,655 s each on 16 vCPUs (AMD EPYC, Intel Xeon).", "RPBE single point, with a search for lower electronic states, 5 runs (222 to 242 atoms): 774 to 2,824 s each on 16 vCPUs (AMD EPYC, Intel Xeon).", "rev-vdW-DF2 single point of a molecule in the DFT code, with a search for lower electronic states, 3 runs (2 to 20 atoms): 10 to 33 s each on 8 vCPUs (AMD EPYC).", "optB88-vdW single point of a molecule in the DFT code, with a search for lower electronic states, 3 runs (2 to 20 atoms): 10 to 34 s each on 8 vCPUs (AMD EPYC).", "RPBE single point of a molecule in the DFT code, with a search for lower electronic states, 3 runs (2 to 20 atoms): 6 to 21 s each on 8 vCPUs (AMD EPYC).", "rev-vdW-DF2 single points on 4 structures in the DFT code, with a search for lower electronic states, 2 runs (242 atoms): 7,401 to 12,485 s each on 16 vCPUs (Intel Xeon).", "a run of the DFT code that needed more memory (242 atoms): 5,721 s on 16 vCPUs (Intel Xeon).", "optB88-vdW single points on 4 structures in the DFT code, with a search for lower electronic states (242 atoms): 2,295 s on 32 vCPUs (Intel Xeon).", "RPBE single points on 4 structures in the DFT code, with a search for lower electronic states, 2 runs (242 atoms): 4,637 to 10,496 s each on 16 vCPUs (Intel Xeon).", "optB88-vdW single points on 4 structures in the DFT code, with a search for lower electronic states (242 atoms): 3,592 s on 16 vCPUs (AMD EPYC).", "r²SCAN+rVV10 force constants by finite differences in the DFT code, 15 runs (222 to 242 atoms): 4,436 to 16,446 s each on 16 vCPUs (AMD EPYC, Intel Xeon).", "r²SCAN+rVV10 force constants by finite differences in the DFT code, 2 runs (2 to 20 atoms): 25 to 1,416 s each on 8 vCPUs (AMD EPYC, Intel Xeon)."]}